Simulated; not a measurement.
{"formula": "CaCu3Ga4", "space_group": "P4/mmm", "property": "optical response and colour of a metal", "method": {"name": "r²SCAN", "program": "dft", "known_error": "In our tests on 21 metals, its reflectance near 633 nm missed the measured one by 4 percentage points in the median, but by 19 to 28 in copper, TiN and AuAl₂, and in an earlier test by 38 in VN."}, "notes": ["The spectrum is that of independent particles, without local fields or spin–orbit coupling. The free electrons' damping isn't calculated, but taken as 0.1 eV. The transitions between bands are smeared by 0.1 eV, and their lifetimes, which would smooth peaks and dips, are left out.", "A reflectance is a flat surface's at normal incidence, and the colour is that of its mirror reflection in daylight. They and ε are means over polarisations. The film is free-standing and has that mean ε, and the sunlight is AM1.5G. The sphere is far smaller than the wavelength, and a value for a range is a mean over photon energy. The dip is the lowest clear local minimum from 390 to 750 nm, and its place is only rough.", "r²SCAN puts the filled d bands of Cu too high, so any transitions from them begin too low, in a true metal by some tenths of an eV.", "The lowest plasmon is taken as the first energy at which ε₁ rises through zero with an ε₂ under 2, or under 5 if that zero is sharp. The strongest peak of energy loss can lie far higher. Over 8 eV ε₁ often grazes zero, so the plasmon can be many eV wide, and another zero could have counted. Its energy hasn't been tested against measurement."], "values": {"unscreened_plasma_energy_of_free_electrons_eV": 7.05, "least_unscreened_plasma_energy_over_polarisations_eV": 5.15, "polarisation_of_plasmon_and_onset": "across c", "lowest_plasmon_eV": 13.4, "interband_onset_eV": null, "reflectance_percent": {"450 nm": 61, "550 nm": 73, "633 nm": 69, "650 nm": 71}, "permittivity_at_633_nm": {"ε1": -13, "ε2": 16}, "dip_in_reflectance": {"wavelength_nm": 620, "reflectance_percent": 69}, "interband_ε2": {"0.5 eV": 72, "0.75 eV": 53, "1 eV": 44, "1.25 eV": 27, "1.5 eV": 19, "2 eV": 16, "3 eV": 11, "5 eV": 5.1}, "plasmonic_quality_−ε1/ε2_at_633_nm": 0.8, "colour_CIELAB": {"L*": 87, "a*": -4, "b*": 8, "C*": 9}, "sunlight_absorbed_by_an_opaque_piece_percent": 24, "daylight_through_a_10_nm_film_percent": 26, "width_of_hyperbolic_range_eV": 0.0, "absorption_of_a_small_sphere_in_water_um2_per_um3": {"400 to 700 nm": 17, "700 to 1350 nm": 2.5}, "mean_interband_ε2_from_800_to_2500_nm": 41}, "structure": {"cell": {"a": 4.078, "c": 8.095}, "sites": [["Ca", "1a", 0, 0, 0], ["Cu", "1b", 0, 0, 0.5], ["Cu", "2h", 0.5, 0.5, 0.1494], ["Ga", "4i", 0, 0.5, 0.3239]], "relaxed_in": "r²SCAN", "starting_structure": "a calculated one from the Alexandria database"}, "ground_state": {"method": "r²SCAN", "program": "dft", "energy_above_hull_meV_per_atom": 75, "magnetic_order": "none"}, "notes_on_the_results": {"notes": ["The free electrons' plasma energy is 7.05 eV (7.8 across c and 5.1 along c). The plasmon is given for light polarised across c, where the crystal conducts best. With the transitions between bands, the lowest plasmon lies at 13.40 eV, where that polarisation's ε₁ rises through zero and ε₂, with the free electrons' part, is 0.52.", "Up to 8 eV, the mean ε₂ of the transitions between bands has a local peak of 11 at 3.2 eV. For light polarised across c, the ε₂ of the transitions between bands is already over 1 at 0.3 eV, the lowest energy that is looked at, so no onset is given. A clear window, in which it stays under 1 just above the plasmon, is looked for only where the plasmon lies under 5 eV.", "At 633 nm, depending on the polarisation, it reflects 67% across c and 75% along c, a contrast of 8 points.", "The absorption of a small sphere of it in water has no strong, clear peak between 0.5 and 5 eV, but rises to 102 μm² per μm³ by 5 eV. The sphere's plasmon needs ε₁ near −3.5 and a small ε₂.", "From 2.60 eV to 3.02 eV, ε₁ is negative for one polarisation and positive for another. But to count as hyperbolic it has to be larger in size than ε₂ in both, and no such range is 0.05 eV wide. Within that stretch it comes nearest at 2.80 eV, where ε is −9.5 + 8.0i across c and 1.8 + 12i along c."]}, "run_times": {"this_property": ["r²SCAN single point with independent-particle optics (8 atoms, 432 k-points, 108 bands, k·p interpolation between the k-points): 72 s on 4 vCPUs (AMD EPYC)."]}}